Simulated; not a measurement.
{"reaction": "[Ni(C₃H₄N₂)(H₂O)₅]²⁺ + C₃H₄N₂ ⇌ [Ni(C₃H₄N₂)₂(H₂O)₄]²⁺ + H₂O", "what": "Binding of C₃H₄N₂, to give Ni(II) with 2 × pyrazole, at a net charge of +2", "ligand": {"name": "pyrazole", "as_a_neutral_molecule": "C₃H₄N₂", "SMILES_without_its_movable_protons,_and_with_its_donors_numbered": "c1cc[n-:1][n:2]1"}, "about": "An equilibrium in water at 25 °C and infinite dilution, of the sort that decides what wet etches, cleans and polishes dissolve and keep in solution. A complex here has one central atom, and is given in its lowest form found, with whatever number of bound waters that has. Ions and ligands are crossed to fill series, so many of these species would really precipitate, polymerise or react further, or form too slowly to be seen, and none of that is considered.", "series": ["Binding of C₃H₄N₂, to give M(II) with 2 × pyrazole, at a net charge of +2", "Binding of L, with a charge of 0, to give Ni(II) with 2 × L, at a net charge of +2", "Binding of C₃H₄N₂, to give Ni(II) with n × pyrazole, at a net charge of +2"], "method": {"solvent": "There are two models of the water, both inside a continuum. The fuller one gives each solute 12 explicit outer waters, beyond any that are bound to its centre. The other has no outer waters. The continuum has no hydrogen bonds, and hydrates small or highly charged ions too weakly, so without outer waters a reaction that neutralises charge is often too favourable by many powers of ten.", "structures": "The learned potential OrbMol-v2, with a cheap continuum and corrections from DFT, searched the number of bound waters, the donors, the protons' places, the shape and the conformation. The lowest forms were then relaxed in B3LYP-D4 by PySCF, in C-PCM water with SMD's radii, with def2-SVP on H to F, def2-TZVP on heavier atoms (less the main groups' f functions), and diffuse functions on N, chalcogens and halogens. They were ranked by their free energy in ωB97M-V, the main method, less 8 kJ/mol for each bound water, which is our estimate of its gain from outer waters. The lowest was given outer waters, as were any close second and any likely form with one or two more bound waters, which may last only among outer ones. The lowest of those was then taken, by that method and the potential's vibrations, or by DFT's own where those were in doubt. It's used in every method. The model with no outer waters uses the form from which that cluster was begun, which needn't be its own lowest. Except under its clusters, a species is described below as it is with no outer waters.", "outer_waters": "The learned potential searched about 250 arrangements of the outer waters on that form, and B3LYP-D4 relaxed the whole of the likeliest cluster in which the solute keeps its protons and ligands. Its vibrations are from one-sided differences of DFT's forces, less the potential's estimate of their anharmonic error. A solute X has the chemical potential of X(H₂O)₁₂, less that of (H₂O)₁₂ at a twelfth of the liquid's concentration. One minimum so stands for the liquid's many arrangements. Bound waters may come off as it relaxes, which leaves more than 12 outer ones, and those further ones are subtracted at water's own chemical potential. The solute's conformation isn't searched again among the waters, so it may keep an inner hydrogen bond that they would really open. A free ligand, or an ion with only water's ligands, usually has the mean of two or three independent searches. Any CCSD(T) value with outer waters is ωB97M-V's, plus what CCSD(T) changes in the reaction without them, in which each proton is for this counted as H₃O⁺ less H₂O. There is none if a species has another form among the waters.", "free_energies": "All methods share the terms for nuclear motion: a rigid rotor with B3LYP-D4's unscaled harmonic vibrations, from differences of its forces, with Grimme's free-rotor entropy for modes under about 100 cm⁻¹. Small imaginary wavenumbers, which waters' nearly free turns often give, count as real. The terms include the spin's multiplicity and the symmetry number, which for a complex and its clusters is that of its donors on the nearest ideal polyhedron, halved if it's chiral and its ligand isn't. A linear complex has the whole molecule's, if that is larger. Other forms, conformers and orbital degeneracy aren't counted. Solutes are at 1 mol/L, and water is the pure liquid.", "energies": "Final energies are single points by PySCF, in the def2-TZVPD basis with density fitting, in SMD's continuum of water at 25 °C, with SMD18's radii for Br and I and at least 2 Å for each metal. Elements past Kr have def2's scalar-relativistic core potentials, and there is no other relativity, no spin–orbit coupling and no counterpoise correction. The second continuum is C-PCM, with 1.2 times the van der Waals radii (1.32 Å for H, and at least 2.4 Å for metals) and no surface tensions. The values in a vacuum are on the same structures. There most ions with two or more negative charges don't bind their last electrons, which only the basis holds in. Open shells are unrestricted. Several fillings of the centre's open shell were tried where its levels lie close. ", "water": "With outer waters, a water molecule's chemical potential is the step from (H₂O)₁₂ to (H₂O)₁₃, by the means of about 16 searches of each. Without them, it's that of one molecule in the continuum, at 55.34 mol/L.", "properties": "Charges, spins and Wiberg's bond orders are of ωB97M-V's orbitals in SMD, in intrinsic atomic orbitals that are built on the free atoms' Hartree–Fock orbitals. The frontier levels are that calculation's too, where the lowest empty one is often a diffuse state, and the dipole is about the centre of mass.", "tests": "Of 464 species that were searched again with twice the starts, 13 came out over 14 kJ/mol lower with outer waters, which is 2.5 powers of ten in a constant, and 13 as much higher. The largest fall was 25 kJ/mol. Of 925 searches of outer waters on ions that had several, 1 ended over 25 kJ/mol above their middle one, or the lower of two. Such a stray is left out, but wouldn't be noticed in a complex with a ligand, which nearly always has only one. In 189 reactions with no outer waters, ωB97M-V/def2-QZVPPD was 2.9 kJ/mol from the main method on average (4.2% of their free energies' mean size). In 189 reactions with no outer waters, ωB97M-V by Psi4 was 0.9 kJ/mol from the main method on average (1.3% of their free energies' mean size).", "runs": "The runs below include those on rival forms, whose warnings needn't apply to the forms that are used."}, "results": [{"model": "with 12 outer waters", "equation": "[Ni(C₃H₄N₂)(H₂O)₅]²⁺ + C₃H₄N₂ ⇌ [Ni(C₃H₄N₂)₂(H₂O)₄]²⁺ + H₂O", "known_error": "Against 553 binding constants that were measured, or follow from measured constants, ωB97M-V's values with 12 outer waters were 2.5 powers of ten off on average (50% of their mean size), with a mean error of +1.8. The other methods' average misses were: PBE0-D3(BJ) 3.3, r²SCAN-D4 2.9, CCSD(T) 2.5 (on 131). Between like-charged cases that differ only in the ion or the ligand, the 2741 changes were off by 67% of their measured mean size, and 92% of the 1754 of a power of ten or more had the right sign. Within one oxidation state, the 2708 changes were off by 67% of their measured mean size, and 92% of the 1736 of a power of ten or more had the right sign. The check of ωB97M-V, whose marks were 2 powers of ten, 50% and 85%, was missed. For the 270 with a ligand that we class, like this one, as binding by one donor, the mean error was +0.3, with a standard deviation of 1.9. For the 78 with this case's charges, the mean error was +2.4, with a standard deviation of 1.8. For the 43 with this ion, the mean error was +3.4, with a standard deviation of 2.5. Too few have this ligand to give an error for those.", "scatter": "Independent searches of one solute's outer waters scatter by about 6 kJ/mol, which here is a standard deviation of about 1.5 in the value.", "log₁₀ K of binding": {"ωB97M-V": 2.6, "PBE0-D3(BJ)": 2.3, "r²SCAN-D4": 2.4}, "agreement": "The 3 methods agree in sign, and span 0.3, or 12% of ωB97M-V's value. They share the structures and the model of the water, whose errors aren't in that spread."}, {"model": "with no outer waters", "equation": "[Ni(C₃H₄N₂)(H₂O)₅]²⁺ + C₃H₄N₂ ⇌ [Ni(C₃H₄N₂)₂(H₂O)₄]²⁺ + H₂O", "known_error": "Against 553 binding constants that were measured, or follow from measured constants, ωB97M-V's values with no outer waters were 9.3 powers of ten off on average (185% of their mean size), with a mean error of +9.3. The other methods' average misses were: PBE0-D3(BJ) 10.0, r²SCAN-D4 10.1, LC-ωPBE-D3(BJ) 10.4, CCSD(T) 9.1 (on 188). Between like-charged cases that differ only in the ion or the ligand, the 2741 changes were off by 121% of their measured mean size, and 93% of the 1754 of a power of ten or more had the right sign. Within one oxidation state, the 2708 changes were off by 120% of their measured mean size, and 93% of the 1736 of a power of ten or more had the right sign. The check of ωB97M-V, whose marks were 2 powers of ten, 50% and 85%, was missed. For the 270 with a ligand that we class, like this one, as binding by one donor, the mean error was +6.9, with a standard deviation of 5.1. For the 78 with this case's charges, the mean error was +4.3, with a standard deviation of 3.5. For the 43 with this ion, the mean error was +9.3, with a standard deviation of 5.4. Too few have this ligand to give an error for those.", "log₁₀ K of binding": {"ωB97M-V": 2.4, "PBE0-D3(BJ)": 2.6, "r²SCAN-D4": 2.7, "LC-ωPBE-D3(BJ)": 3.4}, "agreement": "The 4 methods agree in sign, and span 1.0, or 42% of ωB97M-V's value. They share the structures and the model of the water, whose errors aren't in that spread.", "in_another_continuum": {"ωB97M-V in C-PCM": 2.4}}], "free_energy's_parts_kJ_per_mol": {"ωB97M-V energy in a vacuum": -106.8, "ωB97M-V SMD solvation": 71.0, "B3LYP-D4 nuclear motion, with spin and symmetry": 22.3, "total with no outer waters": -13.5, "ωB97M-V change to the model with outer waters": -1.5, "total with 12 outer waters": -15.0}, "species": [{"species": "[Ni(C₃H₄N₂)(H₂O)₅]²⁺", "spin": "triplet", "spins_tried": ["triplet"], "ωB97M-V_⟨S²⟩": 2.003, "coordination_number": 6, "shape": "octahedral", "opposite_each_other": ["H₂O and H₂O", "H₂O and H₂O", "H₂O and ring N of C₃H₄N₂"], "bonds_to_the_centre": [{"donor": "ring N of C₃H₄N₂", "B3LYP-D4_lengths_Å": [2.041], "ωB97M-V_bond_orders": [0.24]}, {"donor": "H₂O", "B3LYP-D4_lengths_Å": [2.096, 2.098, 2.099, 2.1, 2.11], "ωB97M-V_bond_orders": [0.16, 0.16, 0.16, 0.16, 0.15]}], "ωB97M-V_charges_e": {"Ni": 1.39, "C₃H₄N₂": 0.12, "H₂O, on average": 0.1}, "ωB97M-V_spin_on_the_centre": 1.77, "the_ligands'_movable_protons_are_on": {"ring N": 1}, "most_positive_proton": {"on": "O", "ωB97M-V_charge_e": 0.437, "B3LYP-D4_bond_length_Å": 0.971}, "ωB97M-V_levels_eV": {"highest filled": -9.819, "lowest empty": 0.371}, "ωB97M-V_dipole_D": 11.96, "ωB97M-V_SMD_solvation_energy_kJ_per_mol": -855.2, "B3LYP-D4_zero_point_energy_kJ_per_mol": 516.0, "symmetry_number": 4, "searched": {"relaxations by the learned potential": 528, "constitutions ranked by DFT": 18, "forms that DFT began to relax": 5}, "its_clusters_with_outer_waters": [{"hydrogen_bonds_given_to_the_outer_waters": 10, "hydrogen_bonds_taken_from_them": 3, "ωB97M-V_charge_on_them_e": 0.52, "B3LYP-D4_bonds_to_the_centre_Å": {"ring N of C₃H₄N₂": [2.055], "H₂O": [2.086, 2.099, 2.103, 2.106, 2.14]}, "ωB97M-V_chemical_potential_less_that_with_no_outer_waters_kJ_per_mol": -26.2}]}, {"species": "C₃H₄N₂", "spin": "singlet", "the_ligands'_movable_protons_are_on": {"ring N": 1}, "most_positive_proton": {"on": "N", "ωB97M-V_charge_e": 0.366, "B3LYP-D4_bond_length_Å": 1.018}, "ωB97M-V_most_negative_donor's_charge_e": -0.34, "ωB97M-V_levels_eV": {"highest filled": -9.419, "lowest empty": 1.356}, "ωB97M-V_dipole_D": 3.29, "ωB97M-V_SMD_solvation_energy_kJ_per_mol": -28.4, "B3LYP-D4_zero_point_energy_kJ_per_mol": 186.8, "symmetry_number": 1, "searched": {"relaxations by the learned potential": 132, "constitutions ranked by DFT": 1, "forms that DFT began to relax": 1}, "its_clusters_with_outer_waters": [{"hydrogen_bonds_given_to_the_outer_waters": 1, "hydrogen_bonds_taken_from_them": 2, "ωB97M-V_charge_on_them_e": -0.06, "ωB97M-V_chemical_potential_less_that_with_no_outer_waters_kJ_per_mol": 16.0}, {"hydrogen_bonds_given_to_the_outer_waters": 1, "hydrogen_bonds_taken_from_them": 2, "ωB97M-V_charge_on_them_e": -0.07, "ωB97M-V_chemical_potential_less_that_with_no_outer_waters_kJ_per_mol": 16.1}, {"hydrogen_bonds_given_to_the_outer_waters": 1, "hydrogen_bonds_taken_from_them": 2, "ωB97M-V_charge_on_them_e": -0.06, "ωB97M-V_chemical_potential_less_that_with_no_outer_waters_kJ_per_mol": 13.5}]}, {"species": "[Ni(C₃H₄N₂)₂(H₂O)₄]²⁺", "spin": "triplet", "spins_tried": ["triplet", "singlet"], "ωB97M-V_⟨S²⟩": 2.004, "coordination_number": 6, "shape": "octahedral", "opposite_each_other": ["H₂O and H₂O", "H₂O and ring N of C₃H₄N₂", "H₂O and ring N of C₃H₄N₂"], "bonds_to_the_centre": [{"donor": "ring N of C₃H₄N₂", "B3LYP-D4_lengths_Å": [2.053, 2.055], "ωB97M-V_bond_orders": [0.23, 0.22]}, {"donor": "H₂O", "B3LYP-D4_lengths_Å": [2.109, 2.117, 2.118, 2.123], "ωB97M-V_bond_orders": [0.15, 0.15, 0.15, 0.15]}], "ωB97M-V_charges_e": {"Ni": 1.37, "C₃H₄N₂, on average": 0.13, "H₂O, on average": 0.09}, "ωB97M-V_spin_on_the_centre": 1.76, "the_ligands'_movable_protons_are_on": {"ring N": 2}, "most_positive_proton": {"on": "O", "ωB97M-V_charge_e": 0.435, "B3LYP-D4_bond_length_Å": 0.971}, "ωB97M-V_levels_eV": {"highest filled": -9.806, "lowest empty": 0.483}, "ωB97M-V_dipole_D": 7.58, "ωB97M-V_SMD_solvation_energy_kJ_per_mol": -781.8, "B3LYP-D4_zero_point_energy_kJ_per_mol": 645.6, "symmetry_number": 2, "searched": {"relaxations by the learned potential": 1320, "constitutions ranked by DFT": 37, "forms that DFT began to relax": 20}, "B3LYP-D4_harmonic_wavenumbers_cm⁻¹": "16 37 55 57 64 88 107 126 129 136 145 153 166 171 177 179 194 203 218 225 235 284 306 326 338 435 437 463 478 581 588 590 596 606 614 635 652 687 703 780 782 890 892 922 923 934 935 957 961 1049 1056 1066 1069 1134 1145 1201 1204 1283 1292 1398 1402 1443 1444 1514 1515 1563 1569 1578 1580 1585 1587 3261 3263 3270 3271 3281 3281 3562 3600 3746 3748 3750 3752 3822 3824 3825 3826", "B3LYP-D4_atoms_Å": "Ni 0.000 0.000 0.000; C 3.423 0.596 -2.326; C 2.880 -0.381 -3.153; C 1.671 -0.748 -2.533; N 1.494 -0.041 -1.410; N 2.563 0.765 -1.301; H 4.343 1.173 -2.388; H 3.300 -0.773 -4.076; H 0.926 -1.478 -2.841; C -1.447 3.046 -2.499; C -2.172 3.420 -1.374; C -1.820 2.478 -0.390; N -0.943 1.595 -0.882; N -0.729 1.956 -2.159; H -1.389 3.465 -3.502; H -2.859 4.258 -1.279; H -2.154 2.397 0.643; O -1.411 -0.096 1.575; O -1.178 -1.367 -1.092; O 1.188 1.318 1.166; O 0.948 -1.604 1.007; H -2.106 -1.093 -1.179; H 0.743 2.141 1.428; H 0.336 -2.169 1.506; H -1.370 0.665 2.178; H -0.089 1.422 -2.743; H -1.210 -2.252 -0.694; H 2.635 1.387 -0.496; H 1.435 -2.206 0.422; H 1.521 0.927 1.990; H -2.334 -0.130 1.276", "its_clusters_with_outer_waters": [{"hydrogen_bonds_given_to_the_outer_waters": 10, "hydrogen_bonds_taken_from_them": 3, "ωB97M-V_charge_on_them_e": 0.45, "B3LYP-D4_bonds_to_the_centre_Å": {"ring N of C₃H₄N₂": [2.063, 2.074], "H₂O": [2.122, 2.131, 2.14, 2.141]}, "ωB97M-V_chemical_potential_less_that_with_no_outer_waters_kJ_per_mol": -21.5}], "the_first_cluster's_B3LYP-D4_atoms_Å": "Ni 0.000 0.000 0.000; C 2.664 0.474 -3.233; C 2.362 -0.866 -3.456; C 1.492 -1.213 -2.405; N 1.283 -0.160 -1.608; N 1.998 0.854 -2.125; H 3.299 1.174 -3.772; H 2.719 -1.500 -4.262; H 1.006 -2.162 -2.195; C -1.367 3.333 -2.187; C -1.438 3.924 -0.928; C -1.094 2.892 -0.032; N -0.833 1.765 -0.701; N -0.999 2.051 -2.002; H -1.561 3.723 -3.184; H -1.698 4.952 -0.692; H -1.012 2.917 1.052; O -1.357 0.036 1.656; O -1.515 -1.143 -0.969; O 1.418 1.137 1.128; O 0.857 -1.804 0.716; H -2.370 -0.746 -0.666; H 1.682 1.958 0.642; H 0.319 -2.216 1.418; H -1.097 0.677 2.355; H -0.954 1.298 -2.705; H -1.549 -2.078 -0.634; H 2.028 1.769 -1.643; H 1.725 -1.614 1.141; H 1.016 1.420 1.983; H -2.255 0.262 1.319; O 1.064 -1.124 4.142; H 1.831 -1.120 3.533; H 0.392 -1.674 3.686; O -1.808 -3.582 0.181; H -1.163 -4.262 -0.067; H -1.562 -3.322 1.099; O -1.040 -2.486 2.654; H -1.604 -2.857 3.375; H -1.378 -1.587 2.437; O 2.116 3.175 -0.512; H 2.985 3.644 -0.435; H 1.443 3.862 -0.636; O -4.430 2.122 -1.435; H -4.193 1.797 -2.341; H -3.861 2.894 -1.291; O 3.013 -0.841 2.093; H 2.701 0.019 1.725; H 3.966 -0.892 1.928; O -1.465 -0.280 -3.561; H -1.444 -0.773 -2.706; H -0.864 -0.746 -4.160; O 4.524 4.440 -0.315; H 4.891 4.420 0.584; H 5.207 4.026 -0.866; O 0.113 1.348 3.506; H 0.060 1.993 4.226; H 0.462 0.502 3.893; O -2.520 -3.606 4.666; H -3.417 -3.860 4.395; H -2.655 -3.010 5.420; O -3.786 1.160 -3.921; H -4.489 0.604 -4.288; H -2.993 0.576 -3.869; O -3.633 0.136 0.187; H -3.952 0.889 -0.382; H -4.423 -0.361 0.446"}], "run_times": ["a search by a learned potential (OrbMol-v2, with a cheap continuum), with single points by B3LYP-D4 in C-PCM water in PySCF, 3 runs (3 to 25 atoms): 18 to 679 s each on 8 vCPUs (AMD EPYC).", "relaxation of the likeliest forms by B3LYP-D4 in C-PCM water, in PySCF, 4 runs (25 to 31 atoms): 157 to 1,224 s each on 16 vCPUs (AMD EPYC).", "a search by a learned potential (OrbMol-v2, with a cheap continuum), with single points and forces by B3LYP-D4 in C-PCM water in PySCF, 2 runs (25 atoms): 434 to 480 s each on 8 vCPUs (Intel Xeon).", "relaxation of the likeliest forms by B3LYP-D4 in C-PCM water, in PySCF, 2 runs (3 to 9 atoms): 17 to 26 s each on 4 vCPUs (AMD EPYC).", "vibrations by B3LYP-D4 in C-PCM water, in PySCF, 2 runs (3 to 9 atoms): 5 to 80 s each on 4 vCPUs (AMD EPYC, Intel Xeon).", "def2-TZVPD single points in PySCF, in four functionals in SMD water, and in ωB97M-V also in C-PCM and a vacuum, 7 runs (3 to 25 atoms): 11 to 1,964 s each on 4 vCPUs (AMD EPYC, Intel Xeon).", "vibrations by B3LYP-D4 in C-PCM water, in PySCF (25 atoms): 970 s on 16 vCPUs (Intel Xeon).", "a search of outer waters by a learned potential (OrbMol-v2, with a cheap continuum), 5 runs (45 to 67 atoms): 677 to 2,082 s each on 32 vCPUs (AMD EPYC, Intel Xeon).", "relaxation with outer waters by B3LYP-D4 in C-PCM water, in PySCF, 2 runs (61 to 67 atoms): 1,717 to 1,904 s each on 32 vCPUs (AMD EPYC).", "vibrations with outer waters by B3LYP-D4 in C-PCM water, in PySCF, 14 runs (45 to 67 atoms): 1,292 to 3,873 s each on 32 vCPUs (AMD EPYC, Intel Xeon).", "def2-TZVPD single points in PySCF, in three functionals in SMD water, 2 runs (61 to 67 atoms): 1,392 to 1,813 s each on 32 vCPUs (AMD EPYC, Intel Xeon).", "relaxation with outer waters by B3LYP-D4 in C-PCM water, in PySCF, 3 runs (45 atoms): 387 to 581 s each on 16 vCPUs (AMD EPYC).", "def2-TZVPD single points in PySCF, in three functionals in SMD water, 3 runs (45 atoms): 629 to 768 s each on 16 vCPUs (AMD EPYC).", "a search by a learned potential (OrbMol-v2, with a cheap continuum), with single points by B3LYP-D4 in C-PCM water in PySCF, 2 runs (28 to 31 atoms): 426 to 646 s each on 16 vCPUs (AMD EPYC, Intel Xeon).", "a search by a learned potential (OrbMol-v2, with a cheap continuum), with single points and forces by B3LYP-D4 in C-PCM water in PySCF, 4 runs (28 to 31 atoms): 620 to 713 s each on 16 vCPUs (AMD EPYC, Intel Xeon).", "relaxation of the likeliest forms by B3LYP-D4 in C-PCM water, in PySCF (28 atoms): 1,597 s on 8 vCPUs (AMD EPYC).", "def2-TZVPD single points in PySCF, in four functionals in SMD water, and in ωB97M-V also in C-PCM and a vacuum, 4 runs (31 atoms): 1,193 to 1,937 s each on 8 vCPUs (AMD EPYC).", "vibrations by B3LYP-D4 in C-PCM water, in PySCF (31 atoms): 1,328 s on 32 vCPUs (Intel Xeon)."]}